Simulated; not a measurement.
{"formula": "YbIrGe3", "space_group": "I4mm", "property": "relaxed structure and formation energy", "method": {"name": "r²SCAN", "program": "dft", "known_error": "On alloys and other crystals with few anions or none in our tests, it missed measured formation enthalpies by 0.05 eV per atom and volumes by 1.5% on average. Its competing phases and elements may have used any of our builds. Put on one zero, their energies agreed within 0.13 meV per atom in nine of ten, but about one magnetic run in fifty ended in another state."}, "notes": ["A learned potential took the relaxation's first steps, and DFT finished it. No distortion of lower symmetry was looked for, except any that an order of spins or orbitals brings, so the crystal may be unstable against one.", "The values with spin–orbit coupling rest on a further run, with no atom moved. All the others leave it out.", "The hull is built from a list of measured and predicted phases of these elements, in the same method. Most of those were relaxed by a learned potential and then loosely by DFT, which in a few left the potential's cell as it was.", "In our tests the cohesive energies of 22 transition metals missed by 0.4 eV per atom on average, and a compound carries its elements' errors in proportion.", "The states at the Fermi level are averaged over about 0.1 eV.", "A label such as Ge1 counts that element's sites, in the structure's order.", "The formation energy is relative to fcc Yb, fcc Ir and diamond Ge.", "Our list of phases has no other structure of this formula, so none was compared.", "r²SCAN binds trivalent Yb too weakly, by about 0.6 eV for each Yb atom beyond its usual error, and divalent YbCl₂ by 0.4, in our tests against measurement. It also puts Yb's filled 4f levels too high, which narrows the gap of a compound of divalent Yb or closes it."], "caution": "Some of these results are doubtful; see the notes after them.", "structure": {"cell": {"a": 4.373, "c": 9.983}, "sites": [["Yb", "2a", 0, 0, 0], ["Ir", "2a", 0, 0, 0.3475], ["Ge", "2a", 0, 0, 0.5835], ["Ge", "4b", 0, 0.5, 0.2404]], "relaxed_in": "r²SCAN", "before_relaxation": {"source": "a calculated one from the Open Quantum Materials Database", "space_group": "I4mm", "cell": {"a": 4.403, "c": 10.071}, "sites": [["Yb", "2a", 0, 0, 0], ["Ir", "2a", 0, 0, 0.3512], ["Ge", "2a", 0, 0, 0.5869], ["Ge", "4b", 0, 0.5, 0.2424]]}}, "values": {"formation_energy_eV_per_atom": -0.577, "energy_above_hull_meV_per_atom": 24, "cohesive_energy_eV_per_atom": 4.73, "band_gap_eV": 0.0, "states_at_fermi_level_per_eV_per_atom": 0.44, "unenhanced_sommerfeld_coefficient_mJ_per_K2_per_mol_of_atoms": 1.03, "density_g_per_cm3": 10.14, "volume_Å3_per_atom": 19.09, "magnetic_order": "none", "formation_energy_with_spin_orbit_eV_per_atom": -0.573, "band_gap_with_spin_orbit_eV": 0.0, "states_at_fermi_level_with_spin_orbit_per_eV_per_atom": 0.78, "dimensions_of_bonding": 3, "is_polar": true, "nearest_neighbours_Å": {"Ir–Ge": 2.36, "Yb–Ge": 3.2}, "neighbours": {"Yb": "12 Ge (4 at 3.20, 4 at 3.25 and 4 at 3.39 Å) and 5 Ir (4 at 3.45 and 1 at 3.47 Å)", "Ir": "5 Ge (1 at 2.36 and 4 at 2.43 Å) and 5 Yb (4 at 3.45 and 1 at 3.47 Å)", "Ge1": "1 Ir at 2.36 Å, 4 Ge at 2.69 Å and 4 Yb at 3.20 Å", "Ge2": "2 Ir at 2.43 Å (128° apart), 2 Ge at 2.69 Å and 4 Yb (2 at 3.25 and 2 at 3.39 Å) [4 more Ge at 3.09 Å]"}, "lowest_mixture_of_other_formulas": [{"formula": "YbIrGe2", "space_group": "Immm", "share_of_atoms": 0.8, "formation_energy_eV_per_atom": -0.751, "structure_is_by_analogy": true}, {"formula": "Ge", "share_of_atoms": 0.2}], "energy_above_that_mixture_meV_per_atom": 24}, "notes_on_the_results": {"notes": ["The relaxed crystal is itself among the listed phases, one built by analogy with a form of CeIrGe₃.", "No lower state came from starting with parallel or opposed spins.", "Spin–orbit coupling's change in the states at the Fermi level is so large that it may come from a sharp peak in the density of states, and is then unreliable."]}, "run_times": {"relaxation_and_ground_state": ["The learned potential PET-MAD, first guess at the structure, which DFT may not use (5 atoms): 13 s on 4 vCPUs (AMD EPYC).", "r²SCAN single point, 11 runs: from 8 s (5 atoms, 400 k-points, light settings) to 42 s (10 atoms, 216 k-points, spin-polarised, light settings) on 4 vCPUs (Intel Xeon), summing to 2.8 min.", "r²SCAN single point (10 atoms, 256 k-points, spin-polarised, light settings): 10 s on 16 vCPUs (AMD EPYC).", "r²SCAN relaxation (5 atoms, 400 k-points, 6 steps): 24 s on 4 vCPUs (Intel Xeon).", "r²SCAN single point with band energies (5 atoms, 512 k-points, bands at 199 k-points): 21 s on 4 vCPUs (Intel Xeon).", "r²SCAN single point with density of states (5 atoms, 243 k-points, 1,944-point k-mesh for the density of states): 16 s on 4 vCPUs (Intel Xeon).", "r²SCAN+SOC single point with density of states (5 atoms, 243 k-points, 1,944-point k-mesh for the density of states): 10 s on 16 vCPUs (AMD EPYC).", "Together these used 22 vCPU-minutes."]}}